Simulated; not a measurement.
{"formula": "P3TeO9", "space_group": "Cc", "property": "barrier to an ion's migration", "of": {"ion": "O", "charge": -2, "mechanism": "interstitial", "path": "the easiest"}, "method": {"name": "a search for hops in the learned potential PET-OMat, which gave no path to be calculated in r²SCAN", "program": "UPET 0.3.1 and ASE 3.30", "known_error": "For insulators' own interstitials we have compared only four barriers with measurements, and plain r²SCAN was 0.2 to 0.4 eV too low for F in three fluorites, and 0.06 for Ag in AgBr; none of those tests was on a magnet."}, "notes": ["Within one search, any second potential only recalculates the energies, with no atom moved, and its figures aren't given here.", "The values leave out spin–orbit coupling.", "The remaining notes are on the crystal's structure and ground state.", "r²SCAN can choose the wrong magnetic order, or give one to a crystal that really has none."], "caution": "The crystal's structure or ground state is in some doubt; see the notes after the results.", "values": {"barrier_eV": null}, "structure": {"cell": {"a": 13.209, "b": 7.238, "c": 9.783, "beta": 129.43}, "sites": [["P", "4a", 0, 0.0518, 0], ["P", "4a", 0.0911, 0.378, 0.9348], ["P", "4a", 0.215, 0.1208, 0.843], ["Te", "4a", 0.3636, 0.2386, 0.6698], ["O", "4a", 0.0844, 0.1053, 0.6413], ["O", "4a", 0.1018, 0.2086, 0.0566], ["O", "4a", 0.1516, 0.457, 0.5488], ["O", "4a", 0.1936, 0.3016, 0.9082], ["O", "4a", 0.2224, 0.0478, 0.4373], ["O", "4a", 0.3299, 0.1529, 0.8472], ["O", "4a", 0.3933, 0.384, 0.5025], ["O", "4a", 0.4506, 0.4743, 0.8238], ["O", "4a", 0.4564, 0.1198, 0.2629]], "relaxed_in": "r²SCAN", "starting_structure": "a calculated one from the Alexandria database"}, "ground_state": {"method": "r²SCAN", "program": "dft", "energy_above_hull_meV_per_atom": 69, "magnetic_order": "ferromagnetic", "kind_of_order_is_decided_in_this_method": false}, "notes_on_the_results": {"notes": ["No barrier is given, since in the learned potential PET-OMat the atoms round the interstitial rearrange too far for it to be followed from site to site, which can be a sign that the crystal itself is unstable. That rests on structures that the potential relaxed and DFT didn't.", "The remaining notes are on the crystal's structure and ground state.", "The magnetic order is undecided, since the lowest states are too close to rank with confidence.", "Where a spin is spread over several atoms, as here, the gap in r²SCAN was typically about half of HSE06's in our tests."]}, "run_times": {"this_property": ["The learned potential PET-OMat, relaxations and nudged elastic bands for an interstitial's hops, unfinished (79 atoms): 5.8 min on 16 vCPUs (AMD EPYC)."]}}